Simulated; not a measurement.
{"formula": "CaSi2O5", "space_group": "P-1", "property": "point defect", "of": {"defect": "As on Si's site", "site": ["Si", "1a", 0, 0, 0]}, "method": {"name": "r²SCAN supercell at one k-point, searched from several starting structures in PBEsol, corrected for its size, and set against HSE06's band edges", "program": "VASP 6.6.1, with our DFT code for the band edges and the permittivity, and pydefect 0.10.1 for the correction"}, "notes": ["Only the nearest neighbours are listed, so longer bonds may be left out.", "The remaining notes are on the crystal's structure and ground state.", "The measured crystal that matches it was made under high pressure, and may be only metastable at normal pressure.", "The gap in r²SCAN is typically 20 to 30% too narrow, by our tests."], "caution": "Some of these results are doubtful; see the notes after them.", "values": {"stable_charges": null, "transition_levels": null, "formation_energy_with_fermi_level_at_valence_band_top_eV": null, "formation_energy_with_fermi_level_in_mid_gap_eV": null}, "structure": {"cell": {"a": 6.52, "b": 7.243, "c": 7.55, "alpha": 69.52, "beta": 81.62, "gamma": 84.79}, "sites": [["Ca", "2i", 0.113, 0.5291, 0.2134], ["Ca", "2i", 0.318, 0.9587, 0.3202], ["Si", "1a", 0, 0, 0], ["Si", "1h", 0.5, 0.5, 0.5], ["Si", "2i", 0.1581, 0.1841, 0.5785], ["Si", "2i", 0.3, 0.7468, 0.778], ["Si", "2i", 0.3739, 0.3015, 0.93], ["O", "2i", 0.025, 0.8477, 0.2417], ["O", "2i", 0.0696, 0.199, 0.387], ["O", "2i", 0.1204, 0.8054, 0.9339], ["O", "2i", 0.2167, 0.496, 0.9002], ["O", "2i", 0.2496, 0.3998, 0.5386], ["O", "2i", 0.2537, 0.1002, 0.9853], ["O", "2i", 0.3263, 0.9985, 0.6338], ["O", "2i", 0.3846, 0.6893, 0.5809], ["O", "2i", 0.4499, 0.6573, 0.2554], ["O", "2i", 0.4779, 0.2761, 0.1231]], "relaxed_in": "r²SCAN", "starting_structure": "a measured one from the Crystallography Open Database"}, "ground_state": {"method": "r²SCAN", "program": "our DFT code", "energy_above_hull_meV_per_atom": 62, "magnetic_order": "none"}, "notes_on_the_results": {"notes": ["Charges from +1 to −1 were calculated, in a supercell of 128 atoms whose images lie 10.4 Å apart. There, at one mean-value k-point, away from Γ, VASP relaxed 13 defect structures with PBEsol, and then, with r²SCAN, the best at each charge that the defect held. A relaxation stops, often at its first step in the second functional, once it is predicted to gain under 4 meV more in the first or 8 meV in the second, and that gain is counted. One that runs out of steps may have up to 50 meV left. The size correction (after Kumagai and Oba) uses a static permittivity of 8.5 to 10.2 by axis. Of three sites it is on the one that is lowest at a charge of +1, by 0.16 and 0.41 eV in PBEsol. Its other charges were started only there, and on another site its levels may differ. Of the five sites that Si has, only three were calculated.", "The band edges are HSE06's, by our DFT code, 6.9 eV apart. Aligned by the mean electrostatic potential, HSE06's valence-band top lies 0.86 eV below r²SCAN's, and its conduction-band bottom 0.22 eV above r²SCAN's, whose gap is 5.85 eV with the supercell's settings. Unless it is said below, a deep level stays put while those edges move, so its depth changes by that edge's shift.", "The defect's levels aren't settled, since at a charge of −1 a run didn't finish or didn't settle.", "The study goes on without counting those runs of the defect, so none of the numbers below is settled. As the Fermi level rises through the gap, the defect's charge goes from +1 to −1. (+1/−1) lies 4.04 eV above the valence-band top and 2.89 eV below the conduction-band bottom. It takes more than one electron at once (negative U), and there the charge 0 lies 0.15 eV higher. A missing state could only deepen the donor level.", "At a charge of +1, it has 6 O at 1.77 to 1.87 Å, where Si had 6 O at 1.74 to 1.84 Å. At a charge of −1, it has 6 O at 1.96 to 2.21 Å, where Si had 6 O at 1.74 to 1.84 Å.", "Formation energy, not settled: 1.24 eV with the Fermi level in mid-gap (−2.23 eV at the valence-band top and −1.08 eV at the conduction-band bottom), under the conditions of growth that favour the defect most, with chemical potentials, counted from the elements at 0 K, of 0.00 eV for As and −4.86 eV for Si, in equilibrium with solid CaSiO₃ from the Materials Project and solid CaAsO₃ (structure by analogy). Where the energy is below zero, the defect would form until it had moved the Fermi level. These energies put the crystal 62 meV per atom above its competing phases of other formulas, so it is taken as level with them, which narrows the chemical potentials' range or fixes them.", "At a charge of −1 the defect can capture a hole from the valence-band top, which frees 3.89 eV. Its luminescence isn't settled, since its levels aren't, so these numbers are only for information. The atoms then move, by 2.2 amu^½ Å in mass-weighted distance, and give 1.38 eV to phonons, so the emission peaks at 2.52 eV. Of that relaxation, 0.38 eV is the correction for the cell's size, mostly for the ions' polarisation beyond it. The motion and its forces are only those within the cell. By the forces that set off that motion, the phonons' mean energy is 78 meV, and so the Huang–Rhys factor is 18. That makes the band 0.77 eV wide at half its height in the cold, and 0.81 eV at 300 K. The two states' parabolas cross 1.2 eV up, which is the classical barrier to capture without light. Any error in HSE06's gap passes into these energies. This capture is at the level (0/−1), 3.89 eV above the valence-band top and 3.04 eV below the conduction-band bottom. That isn't among the levels above, since the state at a charge of 0 misses being stable by 0.15 eV where it comes nearest. In that state, with one unpaired electron and 60% of the atoms' spin on one As and two O, it has 6 O at 1.87 to 2.02 Å, where Si had 6 O at 1.74 to 1.84 Å.", "At a charge of −1 at least one starting structure didn't settle, or rearranged the whole cell, and is left out.", "Another form of this crystal is 1 meV per atom lower, so this one may be unstable to a distortion that this supercell can't hold."], "on_the_method": {"known_error": "Twenty donors' levels were 0.15 eV from measured ones on average, but the seven deeper than 0.1 eV were 0.4 off and the worst 1.4; formation energies were 0.5 eV off for Schottky and Frenkel pairs, nearly all in halides, and a like calculation of neutral oxygen vacancies was 0.8 eV off."}}, "run_times": {"this_property": ["Our DFT code, r²SCAN single point (32 atoms, 36 k-points): 7 s on 16 vCPUs (AMD EPYC).", "Our DFT code, HSE06 single point with band energies (32 atoms, 18 k-points, bands at 2 k-points): 1.8 min on 16 vCPUs (AMD EPYC).", "Our DFT code, r²SCAN single point with band energies (32 atoms, 60 k-points, bands at 4 k-points): 11 s on 16 vCPUs (AMD EPYC).", "Our DFT code, r²SCAN DFPT Γ-point phonons, permittivity and Born charges with their ground state (32 atoms, 36 k-points, further k-points of its own for the field's response): 86 s on 16 vCPUs (AMD EPYC).", "pydefect, finite-size charge corrections, 12 runs: 2 to 3 s each on 4 vCPUs, summing to 27 s.", "Its runs, timed or not, include those on the perfect crystal, and any on an element, but not those behind its hull of competing phases."]}}